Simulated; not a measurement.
{"formula": "Ca2RhPdZn", "space_group": "Imm2", "property": "relaxed structure and formation energy", "method": {"name": "r²SCAN", "program": "dft", "known_error": "On alloys and other crystals with few anions or none in our tests, it missed measured formation enthalpies by 0.05 eV per atom and volumes by 1.5% on average. Its competing phases and elements may have used one too. Put on one zero, their energies agreed within 0.13 meV per atom in nine of ten, but about one magnetic run in fifty ended in another state."}, "notes": ["A learned potential took the relaxation's first steps, and DFT finished it. No distortion of lower symmetry was looked for, except any that an order of spins or orbitals brings, so the crystal may be unstable against one.", "The hull is built from a list of measured and predicted phases of these elements, in the same method. Most of those were relaxed by a learned potential and then loosely by DFT, which in a few left the potential's cell as it was.", "In our tests the cohesive energies of 22 transition metals missed by 0.4 eV per atom on average, and a compound carries its elements' errors in proportion.", "The states at the Fermi level are averaged over about 0.1 eV.", "Our list of phases has no other structure of this formula, so none was compared."], "structure": {"cell": {"a": 4.139, "b": 8.659, "c": 5.747}, "sites": [["Ca", "4d", 0, 0.2995, 0], ["Rh", "2a", 0, 0, 0.259], ["Pd", "2a", 0, 0, 0.7407], ["Zn", "2b", 0, 0.5, 0.5133]], "relaxed_in": "r²SCAN", "before_relaxation": {"source": "a calculated one from the Open Quantum Materials Database", "space_group": "Imm2", "cell": {"a": 4.222, "b": 8.714, "c": 5.738}, "sites": [["Ca", "4d", 0, 0.2999, 0], ["Rh", "2a", 0, 0, 0.2597], ["Pd", "2a", 0, 0, 0.7388], ["Zn", "2b", 0, 0.5, 0.5121]]}}, "values": {"formation_energy_eV_per_atom": -0.612, "energy_above_hull_meV_per_atom": 0, "cohesive_energy_eV_per_atom": 3.65, "band_gap_eV": 0.0, "states_at_fermi_level_per_eV_per_atom": 0.35, "unenhanced_sommerfeld_coefficient_mJ_per_K2_per_mol_of_atoms": 0.82, "density_g_per_cm3": 5.72, "volume_Å3_per_atom": 20.6, "magnetic_order": "none", "dimensions_of_bonding": 3, "is_polar": true, "nearest_neighbours_Å": {"Rh–Zn": 2.51, "Pd–Zn": 2.6, "Ca–Rh": 2.99}, "neighbours": {"Ca": "3 Rh (1 at 2.99 and 2 at 3.04 Å), 3 Pd (1 at 2.99 and 2 at 3.04 Å), 4 Zn (1 at 3.29, 2 at 3.32 and 1 at 3.42 Å) and 5 Ca (1 at 3.47 and 4 at 3.64 Å)", "Rh": "2 Zn at 2.51 Å (111° apart), 2 Pd at 2.77 and 2.98 Å and 6 Ca (2 at 2.99 and 4 at 3.04 Å)", "Pd": "2 Zn at 2.60 Å, 2 Rh at 2.77 and 2.98 Å and 6 Ca (2 at 2.99 and 4 at 3.04 Å)", "Zn": "2 Rh at 2.51 Å, 2 Pd at 2.60 Å and 8 Ca (2 at 3.29, 4 at 3.32 and 2 at 3.42 Å) [distorted icosahedron]"}, "lowest_mixture_of_other_formulas": [{"formula": "Ca2Pd2Zn", "space_group": "Immm", "share_of_atoms": 0.5, "formation_energy_eV_per_atom": -0.701, "structure_is_by_analogy": true}, {"formula": "Ca2Rh2Zn", "space_group": "Immm", "share_of_atoms": 0.5, "formation_energy_eV_per_atom": -0.49, "structure_is_from": "OQMD"}], "energy_above_that_mixture_meV_per_atom": -17}, "notes_on_the_results": {"notes": ["The formation energy is relative to fcc Ca, fcc Rh, fcc Pd (ferromagnetic in r²SCAN, unlike the real metal; the moments lower it by about 10 meV per atom) and hcp Zn.", "The relaxed crystal is itself among the listed phases, one from OQMD.", "No lower state came from starting with parallel or opposed spins."]}, "run_times": {"relaxation_and_ground_state": ["The learned potential PET-MAD, first guess at the structure, which DFT may not use (5 atoms): 11 s on 4 vCPUs (Intel Xeon).", "r²SCAN single point, 8 runs: from 11 s (5 atoms, 360 k-points, light settings) to 49 s (5 atoms, 864 k-points) on 4 vCPUs (AMD EPYC), summing to 3.2 min.", "r²SCAN single point, 3 runs (10 atoms, spin-polarised, light settings): from 13 s to 17 s (both of those: 180 k-points) on 16 vCPUs (AMD EPYC), summing to 43 s.", "r²SCAN relaxation (5 atoms, 432 k-points, 5 steps): 42 s on 4 vCPUs (AMD EPYC).", "r²SCAN single point with band energies (5 atoms, 576 k-points, bands at 331 k-points): 54 s on 4 vCPUs (AMD EPYC).", "Together these used 31 vCPU-minutes."]}}